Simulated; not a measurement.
{"material": "amorphous Hf₂Si₂O₅N₂", "defect": "interstitial K", "method": "These results are calculated by density functional theory, in the hybrid HSE06 unless a key names another functional. The film is modelled by 6 periodic cells, with no surface, which were chosen from 12 for a low energy, a wide gap and few dangling bonds. First the learned potential PET-MAD-S 1.6 quenched them from the melt at about 70 K/ps, with springs to keep hot anions from pairing. r²SCAN then aged each by keeping whichever of over 100 local disturbances lowered it, and r²SCAN+rVV10 relaxed it to zero stress. Plain r²SCAN then relaxed its atoms once more. Each site is a random hollow of a cell. The film only relaxes about the defect, and isn't melted or annealed with it, so an impurity that was there during growth may be bonded otherwise. The search can move the defect by a bond or more, and to another place at each charge. Our plane-wave PAW DFT code relaxed each charge at fixed volume and spin, first in r²SCAN (500 eV) from distorted starts and from the neighbouring charges' structures, and then in HSE06 (450 eV) from the best of those, at Γ. Spin–orbit coupling and zero-point motion are left out. Charged cells have Kumagai and Oba's correction, and vertical levels that of Gake et al., both in our own code, with the film's dielectric constants from perturbation theory in r²SCAN, at Γ in one to three of its cells.", "known_error": "In our tests, mostly on vacancies, H and main-group guests in oxides and nitrides, a site's thermodynamic level in HSE06 moved by 0.05 eV in VASP at the same structures (root mean square), by 0.2 in a cell four times as large, and by 0.2 with 60% more starts, which moved a mean of six sites by 0.1. Most hardly moved, and a few by 1 eV or more. Those starts moved HSE06's vertical levels by 0.4 eV, and formation energies in both HSE06 and r²SCAN by 0.2, apart from two sites in Si₃N₄. Where we compared them, HSE06's gaps of such cells lay from about 1.5 eV under measured ones (SiO₂ and AlN) to about 1 over (Nb₂O₅), so whether a level near an edge is in a real film's gap isn't settled.", "check_against_measurements": "We found no measured level of an identified defect in an amorphous nitride. In HSE06, eleven vertical levels in amorphous oxides were 0.9 eV from measured absorption, photoemission and detrapping energies (root mean square), which misses our bar of 0.6, though an absorption also has the attraction that these leave out. The error in a change was 1.2 eV, against 2.1 for predicting none. HSE06's thermodynamic levels in two silicate glasses failed against redox potentials in melts: under 80% of pairs were in order, and changes were worse than predicting none. A melt compensates each charge and these cells don't, and the errors follow the defect's charge, by about 1 eV for each unit.", "definitions": "A level is the Fermi level at which two relaxed charges are equal in energy, whatever barrier lies between them. A vertical level keeps the atoms of its first charge, and has no attraction between electron and hole. Each method's edges are its own highest filled and lowest empty levels of the same cell with nothing added. They can be tail states, and they and the film's own traps can lie on the miscoordinated atoms that a fast quench leaves. U is the level at which a charge gains an electron less that at which it loses one. It is given only at sites where every carrier is on or beside the defect, and the spin on the K changes in both steps with no bond between anions made or broken, so its mean needn't be the difference of the mean levels. A carrier counts as spread if under about half of it lies in a sphere of 15 atoms' volume. So small a cell can't hold a shallow, hydrogen-like state. A state with no unpaired electron is spin-restricted. Each method has its own state of each charge, which is the lowest that it found, except that one with a spread carrier has to be 0.7 eV lower to count, and one with a carrier trapped elsewhere 0.5 eV. Charges that weren't tried can be lower, as the film itself can trap further carriers. A bond is any contact within 0.45 Å of the covalent radii's sum that no third atom bridges at over 80°. Formation energies have the Fermi level at the method's own valence edge, and exchange atoms with bcc K. They leave out what the glass itself gained, where undoing the defect shows a gain. If the K held all the change, its formal valence would be the charge. An atom's spin or share is that in its Voronoi cell.", "charges_tried": ["+1", "0"], "site": "1 of 6", "place_angstrom": [1.0, 4.24, 2.29], "the_host_cells_atoms_by_number_of_bonds_in_r2scan": {"Hf": {"5": 2, "6": 12, "7": 4, "8": 2}, "N": {"3": 13, "4": 7}, "O": {"2": 14, "3": 32, "4": 4}, "Si": {"4": 19, "5": 1}}, "structure_before_relaxing_made_from_the_r2scan_host": {"lattice_angstrom": [[10.863, -0.011, -0.057], [-0.015, 11.334, -0.1], [-0.055, -0.101, 10.907]], "positions_angstrom": {"Hf1": [5.56, 5.99, 1.09], "Hf2": [10.49, 3.2, 0.88], "Hf3": [9.52, 10.22, 4.13], "Hf4": [1.74, 9.05, 3.22], "Hf5": [0.62, 1.36, 3.34], "Hf6": [0.44, 8.53, 8.6], "Hf7": [5.23, 2.88, 7.37], "Hf8": [8.93, 10.75, 7.78], "Hf9": [5.59, 2.89, 0.11], "Hf10": [8.07, 7.49, 9.51], "Hf11": [2.62, 6.98, -0.05], "Hf12": [9.38, 11.02, 0.49], "Hf13": [0.85, 6.94, 5.87], "Hf14": [4.26, 0.03, 8.98], "Hf15": [10.67, 5.39, 9.51], "Hf16": [6.47, 11.1, 5.69], "Hf17": [3.27, 2.99, 2.27], "Hf18": [4.59, 8.29, 8.82], "Hf19": [2.56, 3.46, 9.36], "Hf20": [7.2, 9.18, 2.26], "N21": [7.0, 2.75, 9.11], "N22": [5.1, 4.14, 2.03], "N23": [2.23, 5.58, 9.17], "N24": [4.67, 9.85, 10.13], "N25": [9.68, 6.85, 2.06], "N26": [2.04, 5.26, 6.29], "N27": [10.22, 7.36, 10.27], "N28": [6.91, 11.38, 7.78], "N29": [9.02, 3.53, 5.25], "N30": [5.99, 0.71, 10.44], "N31": [1.25, 2.93, 7.61], "N32": [9.37, 4.76, 0.18], "N33": [6.93, 4.03, 6.92], "N34": [4.03, 9.88, 7.51], "N35": [10.29, 5.86, 4.64], "N36": [5.71, 10.43, 1.79], "N37": [9.92, 0.91, 4.51], "N38": [3.99, 7.01, 7.16], "N39": [10.77, 8.49, 4.27], "N40": [1.44, 8.73, 6.78], "O41": [5.97, 8.06, 5.44], "O42": [4.52, 6.98, 10.51], "O43": [7.49, 5.12, 2.25], "O44": [2.63, 1.54, 3.88], "O45": [8.59, 0.45, 9.8], "O46": [7.48, 9.78, 0.13], "O47": [3.98, 4.35, 7.9], "O48": [4.36, 6.35, 4.48], "O49": [6.58, 3.48, 4.19], "O50": [6.21, 7.43, 2.85], "O51": [7.31, 10.29, 3.91], "O52": [8.21, 5.63, 8.79], "O53": [10.8, 1.52, 9.41], "O54": [7.52, 6.92, 0.5], "O55": [7.28, 5.79, 4.95], "O56": [7.12, 2.6, 1.53], "O57": [4.32, 2.18, 9.01], "O58": [5.87, 4.69, 10.51], "O59": [2.36, 0.46, 9.53], "O60": [0.76, 3.68, 10.27], "O61": [2.21, 8.35, 9.6], "O62": [2.5, 11.21, 5.72], "O63": [3.27, 2.7, 5.91], "O64": [0.99, 5.91, 0.66], "O65": [4.84, 1.06, 6.47], "O66": [6.5, 8.06, 8.6], "O67": [8.31, 7.91, 4.08], "O68": [3.19, 10.23, 2.58], "O69": [10.83, 6.69, 7.71], "O70": [9.93, 1.3, 1.49], "O71": [3.46, 3.32, 0.24], "O72": [1.38, 2.49, 1.76], "O73": [0.21, 10.65, 8.16], "O74": [9.12, 9.87, 2.11], "O75": [4.37, 1.33, 1.89], "O76": [9.16, 8.94, 8.51], "O77": [7.44, 1.4, 5.53], "O78": [3.6, 6.52, 1.88], "O79": [3.47, 8.83, 5.09], "O80": [0.75, 3.29, 4.92], "O81": [4.76, 11.59, 4.2], "O82": [8.56, 10.22, 5.97], "O83": [10.22, 3.71, 2.81], "O84": [2.68, 4.52, 3.42], "O85": [9.56, 3.7, 8.35], "O86": [0.22, 10.55, 10.66], "O87": [1.2, 8.28, 1.44], "O88": [1.98, 7.05, 3.89], "O89": [0.59, 10.74, 3.11], "O90": [9.6, 1.49, 7.09], "Si91": [9.81, 7.2, 3.74], "Si92": [3.15, 6.04, 3.4], "Si93": [1.84, 3.57, 6.14], "Si94": [4.4, 7.53, 5.61], "Si95": [0.8, 0.15, 9.53], "Si96": [2.78, 9.71, 6.39], "Si97": [9.0, 1.84, 5.51], "Si98": [4.45, 11.24, 2.57], "Si99": [10.89, 7.21, 0.93], "Si100": [6.84, 7.2, 4.36], "Si101": [6.62, 3.7, 2.58], "Si102": [10.59, 2.44, 8.05], "Si103": [8.58, 5.79, 1.21], "Si104": [3.05, 5.69, 7.61], "Si105": [5.96, 10.59, 0.13], "Si106": [7.14, 1.05, 9.25], "Si107": [7.87, 4.06, 8.36], "Si108": [10.3, 4.21, 4.35], "Si109": [3.53, 1.07, 5.26], "Si110": [7.45, 4.24, 5.35], "K111": [1.0, 4.24, 2.29]}}, "gap_in_hse06_ev": 4.63, "gap_in_r2scan_ev": 3.72, "levels": [{"charges": "+1/0", "above_valence_edge_in_hse06_ev": 3.73, "below_conduction_edge_in_hse06_ev": 0.91, "above_valence_edge_in_r2scan_ev": 3.09, "notes_on_hse06": ["Here a carrier lies mainly on the film's atoms beyond the defect's first neighbours at charge 0, in a trap that the film has anyway or that the defect made."]}], "states_in_hse06": [{"charge": "+1", "unpaired_electrons": 0, "lowest_of_the_charges_tried_at_fermi_levels": "below 3.73 eV", "formation_energy_in_r2scan_ev": -0.83, "correction_included_in_hse06_ev": 0.34, "bonds_of_the_added_K": "O at 2.31, O at 2.42, O at 2.48, O at 2.56, O at 2.63, N at 2.66, N at 2.75 Å", "unpaired_electrons_tried_in_either_method": [0], "starts": {"HSE06": 1, "r²SCAN": 7}, "largest_force_ev_per_angstrom": 0.023, "relaxed_positions_of_atoms_that_moved_over_0.15_angstrom": {"Hf2": [10.44, 3.05, 0.78], "N27": [10.11, 7.47, 10.22], "O48": [4.58, 6.44, 4.52], "O64": [0.96, 6.13, 0.43], "O70": [10.04, 1.17, 1.5], "O72": [1.35, 2.68, 1.84], "O83": [10.06, 3.49, 2.87], "O84": [3.06, 4.51, 3.57], "O88": [2.14, 7.01, 3.91], "Si92": [3.4, 6.06, 3.47], "Si99": [10.84, 7.39, 0.83], "K111": [0.98, 5.19, 2.53]}}, {"charge": "0", "unpaired_electrons": 1, "carriers": "some trapped elsewhere in the film", "lowest_of_the_charges_tried_at_fermi_levels": "above 3.73 eV", "formation_energy_in_r2scan_ev": 2.26, "bonds_of_the_added_K": "O at 2.31, O at 2.43, O at 2.48, O at 2.59, O at 2.59, N at 2.68, N at 2.79 Å", "atoms_with_most_spin": [{"atom": "Hf2", "spin": 0.42, "from_the_added_atom_angstrom": 3.0, "bonds": "N at 2.07, O at 2.10, O at 2.12, O at 2.15, O at 2.18, O at 2.73 Å"}, {"atom": "Hf12", "spin": 0.19, "from_the_added_atom_angstrom": 6.1, "bonds": "O at 1.94, O at 1.97, O at 2.05, O at 2.07, O at 2.33 Å"}], "unpaired_electrons_tried_in_either_method": [1], "starts": {"HSE06": 2, "r²SCAN": 15}, "largest_force_ev_per_angstrom": 0.052, "relaxed_positions_of_atoms_that_moved_over_0.15_angstrom": {"Hf2": [10.38, 3.02, 0.82], "Hf12": [9.34, 11.19, 0.5], "N27": [10.11, 7.47, 10.2], "N29": [8.98, 3.54, 5.42], "O48": [4.57, 6.45, 4.51], "O64": [0.95, 6.16, 0.43], "O70": [10.27, 1.12, 1.75], "O72": [1.38, 2.69, 1.89], "O76": [9.15, 8.86, 8.34], "O83": [10.0, 3.52, 2.9], "O84": [3.05, 4.51, 3.57], "O88": [2.12, 7.0, 3.91], "O89": [0.68, 10.74, 3.39], "Si92": [3.38, 6.06, 3.47], "Si99": [10.83, 7.42, 0.82], "Si108": [10.17, 4.13, 4.4], "K111": [0.95, 5.16, 2.52]}}]}